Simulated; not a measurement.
{"property": "core-level binding energies and their shifts (XPS)", "surface": "bare CoSi₂(111), ending in a Si–Co–Si trilayer", "species": "Ta(NMe2)5 (pentakis(dimethylamido)tantalum), adsorbed whole. 1 of its N is bonded to 1 Si of the surface.", "structure_from": "r²SCAN+rVV10 in our DFT code relaxed it, after a search with a learned potential. It's the lowest structure found in which the adsorbate stays whole, but the search also met a lower product of a reaction. In that functional it lies at -1.10 eV from the clean slab and the free adsorbate.", "series": ["Core levels after adsorption of compounds of Ta on bare CoSi₂(111), ending in a Si–Co–Si trilayer, changing the ligands", "Core levels after adsorption of Ta(NMe2)5 on bare silicides and aluminides, changing the compound"], "slab": "The slab was cut from the bulk crystal, with 3 Si–Co–Si trilayers. The lowest is held at the bulk's places. Here its cell has 54 Si, 27 Co, Ta, 10 C, 5 N and 30 H in all, on 1.10 nm², which makes 0.91 of the added species per nm².", "definition": "A binding energy is the energy that takes one electron out of that atom's core shell, with the other electrons relaxed and the nuclei held, as in the main line of an X-ray photoelectron spectrum (XPS). It counts from the Fermi level. For a shift from a gas, the clean face's work function is added. A shift is this line less the other, so that a positive one is a higher binding energy. Its initial-state part is the change in the depth of the shell's Kohn–Sham level without a hole, and its final-state part is the rest, which is negative where the hole is better screened. Satellites, multiplets and vibrations are left out.", "method": "Plane-wave PAW DFT in VASP 6.6.1, in r²SCAN, RPBE and PBEsol, all on that one structure, with a cutoff of 450 eV, real-space projectors, Gaussian smearing of 0.15 eV, a shifted 3×3 mesh, and the Coulomb kernel cut off across the vacuum. The PAW files are Si_GW, Co, Ta_pv, C, N_GW and H. Each energy is the difference of two self-consistent total energies, with and without the hole (ΔSCF). The hole is spherical and has no spin, and the rest of the core is frozen. The runs have no spin. The electron goes to the Fermi level. Our own classical correction, for a charge and its mirror image with the calculated dipole, takes out the repulsion of the hole's periodic images. Charges are Bader's, from critic2, and count the hole's own. They're only a rough guide to a shift, since a hole makes its atom's basin swell, and the border between two atoms of one element moves easily. So a species' gain of Bader electrons overstates what the hole draws from the slab, most of all where its atom is bonded to the surface. A bond here is a distance within about 0.4 Å of the sum of two covalent radii.", "scale": "The calculation gives only differences, so each functional is made to match one measured line of each element, which no shift depends on: Ta 4f7/2 at 21.6 eV from the Fermi level in tantalum (as given by the X-Ray Data Booklet); N 1s at 405.52 eV in NH3 gas (as given by Jana and Herbert, 2023); C 1s at 290.84 eV in CH4 gas (as given by Wang and Chong, 2025); Si 2p3/2 at 107.1 eV in SiH4 gas (our estimate from the 107.3 eV that Ozaki et al., 2016 give for Si 2p, which we take for the doublet's centre); Co 2p3/2 at 778.06 eV from the Fermi level in CoTe₂ (as given by Shelke et al., 2025).", "known_errors": "Our lab check was on faces of metals, clean and with atoms or small molecules. r²SCAN missed 19 measured shifts of the substrate's own top atoms by 0.07 eV on average, or 20% of their mean size (RPBE by 0.06 eV and PBEsol by 0.06 eV), and by 0.1 at most, and had the right sign in 15 of the 15 of 0.2 eV or more. It missed 34 binding energies by 0.20 eV on average, or 0.05% (RPBE by 0.26 eV and PBEsol by 0.27 eV), and by 0.7 at most. In a change of those from one species or surface to another it missed by 0.29 eV, or 23% of the changes' mean size. That met our own marks. It had no case like this one, with such a species on this sort of substrate, so these values' errors may be larger. A transition metal's own line in a compound is less sure: r²SCAN missed 6 measured shifts of Ti, Cr, Fe and Co between gases by 0.45 eV on average, or 18% (HSE06 by 0.30 eV). The scale of Ta and Co is set in a metallic crystal, and carries over to other materials less well. On such scales r²SCAN's binding energies of gases were off from measurements by -0.1 to +0.1 eV for Sn, -1.2 to -0.3 eV for Ti, -1.1 to -0.3 eV for Cr, +0.3 to +0.4 eV for Fe and +0.2 to +0.9 eV for Co (at most 0.3%), and no other element was tested. A distance between such a line and another element's has that error too, and shifts between like compounds should be surer. On the molecules by which we chose the PAW files, r²SCAN's shifts differed on average from those of all-electron PySCF, whose whole core relaxes, by 0.19 eV for Ta (6%; 3 molecules; 0.07 eV in the final-state part alone), 0.04 eV for N (1%; 8 molecules; 0.02 eV in the final-state part alone), 0.05 eV for C (1%; 10 molecules; 0.03 eV in the final-state part alone), 0.18 eV for Si (7%; 6 molecules; 0.11 eV in the final-state part alone) and 0.04 eV for Co (5%; 2 molecules; 0.17 eV in the final-state part alone). In tests on Al, Cu or Ru, a line moved by 0.02 eV on average and 0.07 at most with the holes twice as far apart, at the same coverage (6 holes, in PBEsol); by 0.01 eV on average and 0.02 at most with a finer k-mesh (6 holes, in PBEsol); by 0.04 eV on average and 0.14 at most with a cutoff of 600 eV and exact projectors (6 holes, in r²SCAN). At the top of a tall species the holes' distance moved one by 0.11 eV. No thicker slab of a metal was tested. No shift of a surface species from a free molecule was checked against measurements, and such a one also has the error of the face's vacuum level. The lines are for this coverage, and include the field of the species in the other cells. In three PBEsol tests outside metals, a quarter of the coverage moved a line by 0.14 to 0.37 eV, or 14 to 27% of the species' change to the vacuum level. A line also depends on its structure: bonds 0.02 Å shorter moved one molecule's Hf 4f by 0.22 eV.", "substrate": {"about": "Its own lines are of a hole in a supercell of 81 atoms of the bulk crystal, at the slab's calculated lattice. The scales' crystals have lattices of their own, so even a pure metal's line can differ a little from the one that sets its scale.", "binding_energy_eV": {"Co 2p3/2": {"r²SCAN": 778.54, "RPBE": 778.61, "PBEsol": 778.59}, "Si 2p3/2": {"r²SCAN": 99.39, "RPBE": 99.5, "PBEsol": 99.58}}, "clean_face's_work_function_eV": {"r²SCAN": 5.29, "RPBE": 5.06, "PBEsol": 5.2}, "work_function_with_the_species_in_r²SCAN_eV": 3.2}, "lines": [{"line": "Ta 4f7/2", "atom": "Ta1", "which_is": "Ta in Ta(NMe2)5, bonded to 5 N", "atoms_like_it_with_itself": 1, "bond_lengths_ang": {"N": [1.98, 1.99, 2.04, 2.05, 2.37]}, "height_over_the_clean_face's_outermost_heavy_atom_ang": 3.7, "binding_energy_eV": {"r²SCAN": 24.89, "RPBE": 24.6, "PBEsol": 24.45}, "shifts": [{"from": "free Ta(NMe2)5's Ta bonded to 5 N", "eV": {"r²SCAN": 0.81, "RPBE": 0.65, "PBEsol": 0.76}, "initial-state_part_in_r²SCAN_eV": 2.58, "final-state_part_in_r²SCAN_eV": -1.77}], "in_r²SCAN": {"bader_charge_without_and_with_the_hole_e": [2.51, 2.1], "species'_gain_of_bader_electrons_with_the_hole": 0.8, "correction_for_the_hole's_images_already_included_eV": -0.02}}, {"line": "N 1s", "atom": "N2", "which_is": "N in Ta(NMe2)5, bonded to 2 C and Ta, and to Si of the surface", "atoms_like_it_with_itself": 1, "bond_lengths_ang": {"C": [1.49, 1.49], "Ta": [2.37], "surface Si": [1.95]}, "height_over_the_clean_face's_outermost_heavy_atom_ang": 2.2, "binding_energy_eV": {"r²SCAN": 398.97, "RPBE": 398.99, "PBEsol": 399.12}, "shifts": [{"from": "free Ta(NMe2)5's N bonded to 2 C and Ta (the mean of 5 such atoms, at 402.88 eV in r²SCAN, which lie from 402.74 to 403.32)", "eV": {"r²SCAN": 1.38, "RPBE": 1.22, "PBEsol": 1.26}, "initial-state_part_in_r²SCAN_eV": 3.35, "final-state_part_in_r²SCAN_eV": -1.97}], "in_r²SCAN": {"bader_charge_without_and_with_the_hole_e": [-1.43, -1.29], "species'_gain_of_bader_electrons_with_the_hole": 0.42, "correction_for_the_hole's_images_already_included_eV": -0.04}}, {"line": "C 1s", "atom": "C3", "which_is": "C in Ta(NMe2)5, bonded to 3 H and N", "atoms_like_it_with_itself": 8, "bond_lengths_ang": {"H": [1.08, 1.09, 1.09], "N": [1.49]}, "height_over_the_clean_face's_outermost_heavy_atom_ang": 2.6, "binding_energy_eV": {"r²SCAN": 285.23, "RPBE": 285.25, "PBEsol": 285.21}, "shifts": [{"from": "free Ta(NMe2)5's C bonded to 3 H and N", "eV": {"r²SCAN": -0.15, "RPBE": -0.28, "PBEsol": -0.23}, "initial-state_part_in_r²SCAN_eV": 1.78, "final-state_part_in_r²SCAN_eV": -1.93}], "in_r²SCAN": {"bader_charge_without_and_with_the_hole_e": [0.31, -0.82], "species'_gain_of_bader_electrons_with_the_hole": 0.4, "range_of_the_like_atoms'_initial-state_shifts_from_this_one_eV": [-0.45, 0.12], "correction_for_the_hole's_images_already_included_eV": -0.04}}, {"line": "C 1s", "atom": "C4", "which_is": "C in Ta(NMe2)5, bonded to 3 H and N", "atoms_like_it_with_itself": 2, "bond_lengths_ang": {"H": [1.09, 1.1, 1.1], "N": [1.45]}, "height_over_the_clean_face's_outermost_heavy_atom_ang": 6.5, "doubt": "With a hole in every cell the work function is under 2 eV, so the species probably draws too many electrons. In one such test, putting the holes twice as far apart cut those by 30%, and the line by 0.11 eV. The hole draws much of an electron from the slab, although it lies over 4 Å above the surface. That state may be weak in a spectrum, whose main line would then lie higher.", "binding_energy_eV": {"r²SCAN": 286.89, "RPBE": 286.71, "PBEsol": 286.77}, "shifts": [{"from": "free Ta(NMe2)5's C bonded to 3 H and N", "eV": {"RPBE": 1.18, "PBEsol": 1.33}, "initial-state_part_in_r²SCAN_eV": 2.3, "final-state_part_in_r²SCAN_eV": -0.79}], "in_r²SCAN": {"bader_charge_without_and_with_the_hole_e": [0.4, -0.8], "species'_gain_of_bader_electrons_with_the_hole": 0.68, "correction_for_the_hole's_images_already_included_eV": -0.09}}, {"line": "N 1s", "atom": "N5", "which_is": "N in Ta(NMe2)5, bonded to 2 C and Ta", "atoms_like_it_with_itself": 3, "bond_lengths_ang": {"C": [1.46, 1.46], "Ta": [2.04]}, "height_over_the_clean_face's_outermost_heavy_atom_ang": 3.6, "doubt": "With a hole in every cell the work function is under 2 eV, so the species probably draws too many electrons. In one such test, putting the holes twice as far apart cut those by 30%, and the line by 0.11 eV.", "binding_energy_eV": {"r²SCAN": 398.15, "RPBE": 398.2, "PBEsol": 398.34}, "shifts": [{"from": "free Ta(NMe2)5's N bonded to 2 C and Ta (the mean of 5 such atoms, at 402.88 eV in r²SCAN, which lie from 402.74 to 403.32)", "eV": {"RPBE": 0.42, "PBEsol": 0.49}, "initial-state_part_in_r²SCAN_eV": 2.19, "final-state_part_in_r²SCAN_eV": -1.63}], "in_r²SCAN": {"bader_charge_without_and_with_the_hole_e": [-1.24, -1.19], "species'_gain_of_bader_electrons_with_the_hole": 0.57, "range_of_the_like_atoms'_initial-state_shifts_from_this_one_eV": [-0.22, 0.11], "correction_for_the_hole's_images_already_included_eV": -0.06}}, {"line": "N 1s", "atom": "N6", "which_is": "N in Ta(NMe2)5, bonded to 2 C and Ta", "atoms_like_it_with_itself": 1, "bond_lengths_ang": {"C": [1.45, 1.46], "Ta": [1.98]}, "height_over_the_clean_face's_outermost_heavy_atom_ang": 5.5, "doubt": "With a hole in every cell the work function is under 2 eV, so the species probably draws too many electrons. In one such test, putting the holes twice as far apart cut those by 30%, and the line by 0.11 eV. The hole draws much of an electron from the slab, although it lies over 4 Å above the surface. That state may be weak in a spectrum, whose main line would then lie higher.", "binding_energy_eV": {"r²SCAN": 399.14, "RPBE": 399.22, "PBEsol": 399.29}, "shifts": [{"from": "free Ta(NMe2)5's N bonded to 2 C and Ta (the mean of 5 such atoms, at 402.88 eV in r²SCAN, which lie from 402.74 to 403.32)", "eV": {"RPBE": 1.45, "PBEsol": 1.43}, "initial-state_part_in_r²SCAN_eV": 2.71, "final-state_part_in_r²SCAN_eV": -1.16}], "in_r²SCAN": {"bader_charge_without_and_with_the_hole_e": [-1.25, -1.18], "species'_gain_of_bader_electrons_with_the_hole": 0.59, "correction_for_the_hole's_images_already_included_eV": -0.23}}, {"line": "Si 2p3/2", "atom": "Si7", "which_is": "surface Si bonded to 3 Co, and to N of the species", "atoms_like_it_with_itself": 1, "bond_lengths_ang": {"Co": [2.3, 2.31, 2.37], "species N": [1.95]}, "height_over_the_clean_face's_outermost_heavy_atom_ang": 0.2, "binding_energy_eV": {"r²SCAN": 99.31, "RPBE": 99.41, "PBEsol": 99.51}, "shifts": [{"from": "the substrate's own line", "eV": {"r²SCAN": -0.08, "RPBE": -0.08, "PBEsol": -0.06}, "initial-state_part_in_r²SCAN_eV": 0.08, "final-state_part_in_r²SCAN_eV": -0.16}], "in_r²SCAN": {"bader_charge_without_and_with_the_hole_e": [0.91, 0.11], "correction_for_the_hole's_images_already_included_eV": 0.0}}], "agreement_of_the_functionals": {"shifts_whose_sign_they_agree_on": 6, "shifts_whose_sign_they_disagree_on": 0, "other_shifts_within_0.1_eV_of_zero_in_one_or_more": 1, "their_mean_span": "0.15 eV, or 17% of the shifts' mean size"}, "clean_face's_top_atoms'_binding_energies_in_r²SCAN_eV": ["Si bonded to 3 Co and 3 Si, 0.0 Å deep: 98.54", "Si bonded to 4 Co and 3 Si, 1.4 Å deep: 99.23", "Si bonded to 4 Co, 2.9 Å deep: 99.33"], "structure": {"about": "In Å, with z along the outward normal. The atoms with lines are numbered, and the rest of the species and the slab's nearest atoms follow.", "cell_ang": [[11.259, 0.0, 0.0], [-5.629, 9.75, 0.0], [0.0, 0.0, 25.0]], "atoms": ["Ta1 0.00 0.00 0.00", "N2 0.55 -1.71 -1.55", "C3 1.80 -2.39 -1.11", "C4 -1.08 -0.52 2.83", "N5 -2.02 -0.25 -0.14", "N6 -0.06 -0.76 1.83", "Si7 0.54 -1.54 -3.49", "C -2.82 -1.36 0.37", "C -2.96 0.66 -0.79", "H -3.29 -1.91 -0.45", "H -2.22 -2.05 0.96", "H -3.63 -0.98 1.00", "H -2.45 1.53 -1.22", "H -3.72 1.01 -0.08", "H -3.48 0.15 -1.61", "C -0.52 -2.67 -1.18", "H 1.80 -2.51 -0.02", "H 2.69 -1.85 -1.42", "H 1.84 -3.39 -1.56", "H -1.48 -2.37 -1.60", "H -0.60 -2.74 -0.09", "H -0.27 -3.66 -1.56", "C 0.50 3.00 -0.44", "N -0.33 1.96 0.13", "C -1.40 2.58 0.90", "H 1.35 2.59 -0.99", "H 0.87 3.67 0.35", "H -0.08 3.61 -1.14", "H -0.96 3.19 1.70", "H -2.06 1.85 1.34", "H -2.00 3.26 0.27", "C 1.05 -1.49 2.44", "H 1.91 -1.53 1.78", "H 0.74 -2.51 2.69", "H 1.36 -1.00 3.38", "H -0.68 0.12 3.63", "H -1.95 -0.02 2.39", "H -1.42 -1.45 3.29", "C 2.37 1.17 1.37", "N 2.00 0.43 0.16", "C 3.18 0.37 -0.67", "H 1.53 1.29 2.05", "H 3.19 0.66 1.89", "H 2.74 2.18 1.11", "H 3.61 1.37 -0.81", "H 3.96 -0.26 -0.23", "H 2.95 0.00 -1.67", "Co -1.32 -0.51 -4.35", "Co 2.40 -0.51 -4.40", "Co 0.54 -3.73 -4.42", "Si 0.54 0.58 -5.14", "Si -3.21 4.91 -3.75", "Si -1.33 -2.66 -5.13", "Si -1.34 -4.85 -3.78", "Si 2.42 -2.67 -5.13", "Si 2.41 1.68 -3.79", "Si -3.22 -1.59 -3.74", "Si -1.32 1.67 -3.74", "Si -6.95 -1.58 -3.76", "Si -5.08 -4.82 -3.72", "Si -5.09 1.67 -3.71", "Co -5.09 -0.49 -4.36", "Co 0.54 2.76 -4.39", "Co -3.21 2.74 -4.36", "Co -3.21 -3.75 -4.37", "Si -3.20 0.58 -5.16"]}, "run_times": ["the ground state of a slab in VASP, in PBEsol and then RPBE and then r²SCAN (127 atoms): 3,435 s on 16 vCPUs (AMD EPYC).", "a core hole of a slab in VASP, in PBEsol and then RPBE and then r²SCAN, 7 runs (127 atoms): 1,943 to 6,583 s each on 16 vCPUs (AMD EPYC, Intel Xeon)."]}